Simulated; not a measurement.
{"formula": "Ti3GaN", "space_group": "P4/mbm", "property": "optical response and colour of a metal", "method": {"name": "r²SCAN", "program": "dft", "known_error": "In our tests on 21 metals, its reflectance near 633 nm missed the measured one by 4 percentage points in the median, but by 19 to 28 in copper, TiN and AuAl₂, and in an earlier test by 38 in VN."}, "notes": ["The spectrum is that of independent particles, without local fields or spin–orbit coupling. The free electrons' damping isn't calculated, but taken as 0.1 eV. The transitions between bands are smeared by 0.1 eV, and their lifetimes, which would smooth peaks and dips, are left out.", "A reflectance is a flat surface's at normal incidence, and the colour is that of its mirror reflection in daylight. They and ε are means over polarisations. The film is free-standing and has that mean ε, and the sunlight is AM1.5G. The sphere is far smaller than the wavelength, and a value for a range is a mean over photon energy. The dip is the lowest clear local minimum from 390 to 750 nm, and its place is only rough.", "These are the figures of the magnetic order that is given, and can change much with that order. The plasma energy and colour can be far off if the moments are false.", "The lowest plasmon is taken as the first energy at which ε₁ rises through zero with an ε₂ under 2, or under 5 if that zero is sharp. The strongest peak of energy loss can lie far higher. Over 8 eV ε₁ often grazes zero, so the plasmon can be many eV wide, and another zero could have counted. Its energy hasn't been tested against measurement."], "caution": "The crystal's structure or ground state is in some doubt; see the notes after the results.", "structure": {"cell": {"a": 5.655, "c": 4.273}, "sites": [["Ti", "2a", 0, 0, 0], ["Ti", "4h", 0.2043, 0.7043, 0.5], ["Ga", "2d", 0, 0.5, 0], ["N", "2b", 0, 0, 0.5]], "relaxed_in": "r²SCAN", "starting_structure": "a calculated one from the Open Quantum Materials Database"}, "values": {"unscreened_plasma_energy_of_free_electrons_eV": 2.44, "least_unscreened_plasma_energy_over_polarisations_eV": 2.3, "polarisation_of_plasmon_and_onset": "along c", "lowest_plasmon_eV": 16.24, "interband_onset_eV": null, "reflectance_percent": {"450 nm": 48, "550 nm": 51, "633 nm": 54, "650 nm": 54}, "permittivity_at_633_nm": {"ε1": 4.3, "ε2": 24}, "dip_in_reflectance": {"wavelength_nm": 390, "reflectance_percent": 43}, "interband_ε2": {"0.5 eV": 47, "0.75 eV": 37, "1 eV": 29, "1.25 eV": 24, "1.5 eV": 21, "2 eV": 24, "3 eV": 13, "5 eV": 8.0}, "colour_CIELAB": {"L*": 77, "a*": 2, "b*": 4, "C*": 4}, "sunlight_absorbed_by_an_opaque_piece_percent": 47, "daylight_through_a_10_nm_film_percent": 23, "width_of_hyperbolic_range_eV": 0.0, "absorption_of_a_small_sphere_in_water_um2_per_um3": {"400 to 700 nm": 14, "700 to 1350 nm": 4.9}, "mean_interband_ε2_from_800_to_2500_nm": 30}, "ground_state": {"method": "r²SCAN", "program": "dft", "energy_above_hull_meV_per_atom": 75, "magnetic_order": "ferromagnetic", "kind_of_order_is_decided_in_this_method": false}, "notes_on_the_results": {"notes": ["The free electrons' plasma energy is 2.44 eV (2.3 across c and 2.7 along c). The plasmon is given for light polarised along c, where the crystal conducts best. That polarisation's ε₁ first rises through zero at 0.68 eV, but with an ε₂ of 31 that is too damped to count as a plasmon. The lowest zero that is sharp, or has little loss, is the plasmon at 16.24 eV.", "Up to 8 eV, the mean ε₂ of the transitions between bands has a local peak of 11 at 6.1 eV. For light polarised along c, the ε₂ of the transitions between bands is already over 1 at 0.3 eV, the lowest energy that is looked at, so no onset is given. A clear window, in which it stays under 1 just above the plasmon, is looked for only where the plasmon lies under 5 eV.", "The absorption of a small sphere of it in water has no strong, clear peak between 0.5 and 5 eV, but rises to 52 μm² per μm³ by 5 eV. The sphere's plasmon needs ε₁ near −3.5 and a small ε₂.", "From 3.36 eV to 3.88 eV, ε₁ is negative for one polarisation and positive for another, and that is the widest of several such stretches. But to count as hyperbolic it has to be larger in size than ε₂ in both, and no such range is 0.05 eV wide. Within that stretch it comes nearest at 3.56 eV, where ε is −2.2 + 13i across c and 2.2 + 12i along c.", "The remaining notes are on the crystal's structure and ground state.", "The crystal lies 75 meV per atom above another structure of this formula, one from OQMD in space group Cmcm.", "The magnetic order is undecided, since the lowest states are too close to rank with confidence. DFT often gives a metal weak moments that the real one lacks, so this one's may not be real."]}, "run_times": {"this_property": ["r²SCAN single point with independent-particle optics (10 atoms, 768 k-points, 384-point k-mesh for the optics, 130 bands, k·p interpolation between the k-points, spin-polarised): 49 s on 16 vCPUs (AMD EPYC)."]}}